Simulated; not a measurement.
{"formula": "KMn(SeO4)2", "space_group": "P-1", "property": "magnetic ordering temperature, exchange couplings and magnons", "method": {"name": "r²SCAN fit to collinear orders' energies, with a classical Monte Carlo", "program": "The DFT code and UppASD 6.0.2", "known_error": "On insulators in our tests, it came within a quarter of the measured ordering temperature for 8 of 17, and was mostly too high."}, "notes": ["The couplings are from the energies of collinear orders, with the relaxed crystal held. 14 runs were made, in cells of up to 24 atoms. The k-meshes have 30 to 36 points.", "The Curie–Weiss temperature is much rougher than an ordering temperature, and can have the wrong sign where couplings compete.", "A coupling's neighbours are the number of such pairs that an atom of its first site has, on average.", "With the same couplings, quantum spins S would have mean-field and Curie–Weiss temperatures (S + 1)/S times as large as these classical ones.", "For Cr, Mn, Fe and Ni, r²SCAN's couplings are about 1.2 to 2.2 times too strong (judging by Alaei et al., arXiv:2504.15764). Classical spins order too low, which partly hides that in the temperature.", "The remaining notes are on the crystal's structure and ground state.", "r²SCAN can choose the wrong magnetic order, or give one to a crystal that really has none."], "caution": "Some of these results are doubtful; see the notes after them.", "values": {"neel_temperature_K": 6.1, "mean_field_temperature_K": 13, "curie_weiss_temperature_K": -1.5, "model_keeps_the_order": true, "magnon_bandwidth_meV": 2.5, "fastest_magnon_speed_km_per_s": 0.82, "mean_spins_with_what_they_induce_μB": {"Mn": 4.0}, "chief_couplings": [{"pair": "Mn–Mn", "distance_Å": 4.84, "neighbours": 2, "spins": "opposed", "J_meV": -0.53}, {"pair": "Mn–Mn", "distance_Å": 5.01, "neighbours": 2, "spins": "opposed", "J_meV": -0.43}, {"pair": "Mn–Mn", "distance_Å": 5.52, "neighbours": 2, "spins": "parallel", "J_meV": 0.76}]}, "structure": {"cell": {"a": 4.838, "b": 5.012, "c": 7.95, "alpha": 83.02, "beta": 85.35, "gamma": 68.09}, "sites": [["K", "1a", 0, 0, 0], ["Mn", "1b", 0, 0, 0.5], ["Se", "2i", 0.3846, 0.3709, 0.2958], ["O", "2i", 0.2372, 0.2331, 0.4646], ["O", "2i", 0.2435, 0.7758, 0.6859], ["O", "2i", 0.2788, 0.7183, 0.311], ["O", "2i", 0.3149, 0.3054, 0.1135]], "relaxed_in": "r²SCAN", "starting_structure": "a calculated one from the Materials Project"}, "ground_state": {"method": "r²SCAN", "program": "dft", "energy_above_hull_meV_per_atom": 33, "magnetic_order": "antiferromagnetic"}, "notes_on_the_results": {"notes": ["They are fitted to E = −Σ J e·e over pairs of unit vectors, so a positive J favours parallel spins. There are 6 couplings, out to 9.0 Å, which take in those of longer bonds. Of the couplings, 3 are too small to tell from none, and taken as none. The fit has no separate term for one bond within that reach. The fit misses the energies by 0.03 meV per spin, where those energies span 2.6 meV per spin. So large a misfit could hide weak couplings that matter, so the results are rough.", "All of one atom's couplings add up to: Mn +3.45 meV. In such a sum each counts as positive where it favours this order. In the model, parallel spins lie 1.9 meV per spin above this order, with the structure held.", "In the model this order is stable against every small turn, so no spiral, canting or other order lies lower.", "In one direction its order has next to no stiffness, since its layers or chains are hardly coupled or since couplings cancel, and a lone layer or chain of such spins never quite orders. So the Monte Carlo's figure is only an estimate: the temperature at which the order spreads across the finite sample that was simulated, or across one of its layers. Whether and where the real crystal orders would depend on its anisotropy and on quantum fluctuations, which are left out.", "The magnons are from linear spin-wave theory without anisotropy. The long waves' speed in the slowest direction couldn't be settled.", "The remaining notes are on the crystal's structure and ground state.", "Without a U, the gap in r²SCAN of a compound with moments on an open d shell can be several times too narrow."]}, "run_times": {"this_property": ["r²SCAN single point, 14 runs (24 atoms, spin-polarised): from 8 s (36 k-points) to 19 s (32 k-points) on 16 vCPUs, summing to 2.6 min.", "UppASD, classical Heisenberg Monte Carlo temperature scan with the model's ground state and spin waves (2 spins and 6 couplings per cell, supercells of some thousands of spins): 24 s on 16 vCPUs (AMD EPYC).", "Together these used 49 vCPU-minutes."]}}